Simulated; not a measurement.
{"formula": "LaVGe3", "space_group": "P6_3/mmc", "property": "magnetocrystalline anisotropy and orbital moments", "method": {"name": "r²SCAN with spin–orbit coupling, in the projected form, by second variation, summed by tetrahedra", "program": "dft", "known_error": "On 20 ferromagnetic metals in our tests, given their measured structures and orders, it had the measured easy direction for 16 and the anisotropy constant within a factor of two for 10, but another order can reverse its sign. r²SCAN has no unique form for spins that can tilt. On 60 random magnets with small cells, in the DFT code but with smearing, older PAW data and coarser k-meshes, the spin–orbit part in its multicollinear form, which we trust less, differed from the projected form's by a median of 21%, and had the other sign for 6. In the projected form, second variation came within 10% of self-consistent runs for 56 of the 58 of those that had both."}, "notes": ["The anisotropy is for 0 K, and includes the dipolar energy. We haven't tested the orbital moments against measurements.", "The remaining notes are on the crystal's structure and ground state.", "r²SCAN can give a metal moments that are too large, or that the real one lacks, and can choose the wrong order."], "values": {"anisotropy_constant_MJ_per_m3": 0.055, "anisotropy_energy_meV_per_magnetic_atom": 0.034, "easy_axis": "c", "direction_is_clear_of_the_k_point_error": true, "orbital_moments_μB": {"spins along c": {"V": -0.015}, "spins along a": {"V": -0.024}}}, "structure": {"cell": {"a": 6.26, "c": 5.815}, "sites": [["La", "2c", "1/3", "2/3", 0.25], ["V", "2a", 0, 0, 0], ["Ge", "6h", 0.803, 0.606, 0.25]], "relaxed_in": "r²SCAN", "starting_structure": "a calculated one from the Materials Project"}, "ground_state": {"method": "r²SCAN", "program": "dft", "energy_above_hull_meV_per_atom": 0, "magnetic_order": "antiferromagnetic"}, "notes_on_the_results": {"notes": ["In the calculated order, spins are opposed in all of the V–V pairs at 2.91 Å. The real crystal's pattern can be another.", "Spin–orbit coupling is added to the collinear state by second variation. In r²SCAN the spin moments within atomic spheres are V ±1.59 μB.", "The easy axis is c. Spins at right angles to it, along a, cost 0.0337 meV per magnetic atom more, so K = 0.055 MJ/m³, to within about 0.018 from the k-points and how they are summed.", "In meV per magnetic atom, the energy along a less that along c is made of +0.053 from spin–orbit coupling in second variation with smearing, +0.000 from removing the smearing and −0.019 from the dipolar fields between the atoms (without a sample's shape). Half the change in each element's spin–orbit energy is La −0.012, V +0.017, Ge +0.048. That splits what two elements cause together equally between them, and would add up to the first part if second order were exact.", "Orbital moments are means over a site's atoms, projected on orthogonalised (Löwdin) atomic orbitals, in second variation, and positive where parallel to the atom's spin.", "The dipolar part is summed over the spin density of the run without spin–orbit coupling. It leaves out each atom's field on itself, taking an atom to be all the points that lie nearest to it. With touching spheres as the atoms, it would be −0.020 meV per magnetic atom, in place of −0.019.", "In its projected form, r²SCAN sees the spin density only along the direction that is being tested, so a tilt of the spins away from that direction has no exchange field.", "The finest k-mesh has 2,016 points. The directions' energies are summed on it by tetrahedra, which have no smearing but converge more slowly with the k-mesh. The density, the spin and orbital moments and the elements' shares have a Gaussian smearing of 0.1 eV. The PAW data and the cutoff, of 429 eV, are the defaults of the DFT code."]}, "run_times": {"this_property": ["r²SCAN single point (10 atoms, 252 k-points, spin-polarised): 96 s on 4 vCPUs (Intel Xeon).", "NumPy and SciPy, dipolar sum over the spin density: 31 s on 4 vCPUs (Intel Xeon).", "r²SCAN single point with force-theorem magnetic anisotropy, continued from the converged state (10 atoms, 252 k-points, 2,016-point k-mesh for the non-self-consistent bands, spin-polarised): 18 min on 4 vCPUs (Intel Xeon).", "Together these used 80 vCPU-minutes."]}}